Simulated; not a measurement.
{"series": "Responses to fields and strains: Fluorite oxides with 2 La on cation sites and 2 H on anion sites, in a cell of 32 formula units, stress-free", "what_changes": "the host", "about": "These values are gathered from the members' own records, and the series may have further members that aren't given here. A pair of members is compared in the methods that have both. The methods disagree on it if two put it in opposite orders, each by more than any stated margin, and it's otherwise too close to tell if one is within that margin. Signs are counted likewise. A percentage is null where the mean size is within the margin. Agreement between methods doesn't show that they're right.", "quantities": [{"quantity": "the polar phase's mean static permittivity", "methods_and_checks": ["DFT, for one domain at 0 K, from structures that the learned potential PET-MAD proposed. Each functional has its own relaxations. Against measurements, the static permittivity of stress-free cells in r²SCAN+rVV10 had errors of −31 to +145% (8 values) in HfO2 and its alloys and −11 to +27% (6 values) in ZrO2 and its alloys."], "members": [{"member": "Hf0.5Zr0.5O2", "r²SCAN+rVV10": 23.2, "r²SCAN": 23.9, "PBEsol": 24.5, "LDA": 23.0, "HSE06": 23.0}, {"member": "HfO2", "r²SCAN+rVV10": 21.3, "r²SCAN": 22.0, "PBEsol": 22.6, "LDA": 21.4, "HSE06": 21.2}, {"member": "ZrO2", "r²SCAN+rVV10": 25.2, "r²SCAN": 26.0, "PBEsol": 26.5, "LDA": 24.7, "HSE06": 25.1}], "agreement": {"margin": 0.2, "all methods": {"on_each_member's_sign": {"agree": 3, "disagree": 0}, "on_each_pair's_order": {"agree": 3, "disagree": 0}}, "r²SCAN against r²SCAN+rVV10": {"on_each_member's_sign": {"agree": 3, "disagree": 0}, "on_each_pair's_order": {"agree": 3, "disagree": 0}, "mean_difference": 0.733, "mean_absolute_difference_as_percent_of_the_mean_size": 3.2, "mean_absolute_difference_in_changes_between_members_as_percent_of_their_mean_size": 2.6}, "PBEsol against r²SCAN+rVV10": {"on_each_member's_sign": {"agree": 3, "disagree": 0}, "on_each_pair's_order": {"agree": 3, "disagree": 0}, "mean_difference": 1.3, "mean_absolute_difference_as_percent_of_the_mean_size": 5.6, "mean_absolute_difference_in_changes_between_members_as_percent_of_their_mean_size": 0.0}, "LDA against r²SCAN+rVV10": {"on_each_member's_sign": {"agree": 3, "disagree": 0}, "on_each_pair's_order": {"agree": 3, "disagree": 0}, "mean_difference": -0.2, "mean_absolute_difference_as_percent_of_the_mean_size": 1.1, "mean_absolute_difference_in_changes_between_members_as_percent_of_their_mean_size": 15.4}, "HSE06 against r²SCAN+rVV10": {"on_each_member's_sign": {"agree": 3, "disagree": 0}, "on_each_pair's_order": {"agree": 3, "disagree": 0}, "mean_difference": -0.133, "mean_absolute_difference_as_percent_of_the_mean_size": 0.6, "mean_absolute_difference_in_changes_between_members_as_percent_of_their_mean_size": 2.6}}}, {"quantity": "the polar phase's e33, in C/m²", "methods_and_checks": ["DFT, for one domain at 0 K, from structures that the learned potential PET-MAD proposed. Each functional has its own relaxations. Signs are for an axis along the polarisation, as counted from the fluorite structure. This quantity wasn't checked against measurements in HfO2 or ZrO2."], "members": [{"member": "Hf0.5Zr0.5O2", "r²SCAN+rVV10": -1.57, "r²SCAN": -1.41, "PBEsol": -1.47, "LDA": -1.66, "HSE06": -1.36}, {"member": "HfO2", "r²SCAN+rVV10": -1.46, "r²SCAN": -1.34, "PBEsol": -1.38, "LDA": -1.52, "HSE06": -1.34}, {"member": "ZrO2", "r²SCAN+rVV10": -1.67, "r²SCAN": -1.48, "PBEsol": -1.56, "LDA": -1.78, "HSE06": -1.4}], "agreement": {"margin": 0.015, "all methods": {"on_each_member's_sign": {"agree": 3, "disagree": 0}, "on_each_pair's_order": {"agree": 3, "disagree": 0}}, "r²SCAN against r²SCAN+rVV10": {"on_each_member's_sign": {"agree": 3, "disagree": 0}, "on_each_pair's_order": {"agree": 3, "disagree": 0}, "mean_difference": 0.157, "mean_absolute_difference_as_percent_of_the_mean_size": 10.0, "mean_absolute_difference_in_changes_between_members_as_percent_of_their_mean_size": 33.3}, "PBEsol against r²SCAN+rVV10": {"on_each_member's_sign": {"agree": 3, "disagree": 0}, "on_each_pair's_order": {"agree": 3, "disagree": 0}, "mean_difference": 0.0967, "mean_absolute_difference_as_percent_of_the_mean_size": 6.2, "mean_absolute_difference_in_changes_between_members_as_percent_of_their_mean_size": 14.3}, "LDA against r²SCAN+rVV10": {"on_each_member's_sign": {"agree": 3, "disagree": 0}, "on_each_pair's_order": {"agree": 3, "disagree": 0}, "mean_difference": -0.0867, "mean_absolute_difference_as_percent_of_the_mean_size": 5.5, "mean_absolute_difference_in_changes_between_members_as_percent_of_their_mean_size": 23.8}, "HSE06 against r²SCAN+rVV10": {"on_each_member's_sign": {"agree": 3, "disagree": 0}, "on_each_pair's_order": {"agree": 3, "disagree": 0}, "mean_difference": 0.2, "mean_absolute_difference_as_percent_of_the_mean_size": 12.8, "mean_absolute_difference_in_changes_between_members_as_percent_of_their_mean_size": 71.4}}}, {"quantity": "the polar phase's d33 with its plane clamped, in pm/V", "methods_and_checks": ["DFT, for one domain at 0 K, from structures that the learned potential PET-MAD proposed. Each functional has its own relaxations. Signs are for an axis along the polarisation, as counted from the fluorite structure. This quantity wasn't checked against measurements in HfO2 or ZrO2."], "members": [{"member": "Hf0.5Zr0.5O2", "r²SCAN+rVV10": -4.41, "r²SCAN": -3.92, "PBEsol": -4.26, "LDA": -4.68, "HSE06": -3.65}, {"member": "HfO2", "r²SCAN+rVV10": -3.92, "r²SCAN": -3.58, "PBEsol": -3.86, "LDA": -4.11, "HSE06": -3.53}, {"member": "ZrO2", "r²SCAN+rVV10": -4.84, "r²SCAN": -4.24, "PBEsol": -4.62, "LDA": -5.14, "HSE06": -3.84}], "agreement": {"margin": 0.05, "all methods": {"on_each_member's_sign": {"agree": 3, "disagree": 0}, "on_each_pair's_order": {"agree": 3, "disagree": 0}}, "r²SCAN against r²SCAN+rVV10": {"on_each_member's_sign": {"agree": 3, "disagree": 0}, "on_each_pair's_order": {"agree": 3, "disagree": 0}, "mean_difference": 0.477, "mean_absolute_difference_as_percent_of_the_mean_size": 10.9, "mean_absolute_difference_in_changes_between_members_as_percent_of_their_mean_size": 28.3}, "PBEsol against r²SCAN+rVV10": {"on_each_member's_sign": {"agree": 3, "disagree": 0}, "on_each_pair's_order": {"agree": 3, "disagree": 0}, "mean_difference": 0.143, "mean_absolute_difference_as_percent_of_the_mean_size": 3.3, "mean_absolute_difference_in_changes_between_members_as_percent_of_their_mean_size": 17.4}, "LDA against r²SCAN+rVV10": {"on_each_member's_sign": {"agree": 3, "disagree": 0}, "on_each_pair's_order": {"agree": 3, "disagree": 0}, "mean_difference": -0.253, "mean_absolute_difference_as_percent_of_the_mean_size": 5.8, "mean_absolute_difference_in_changes_between_members_as_percent_of_their_mean_size": 12.0}, "HSE06 against r²SCAN+rVV10": {"on_each_member's_sign": {"agree": 3, "disagree": 0}, "on_each_pair's_order": {"agree": 3, "disagree": 0}, "mean_difference": 0.717, "mean_absolute_difference_as_percent_of_the_mean_size": 16.3, "mean_absolute_difference_in_changes_between_members_as_percent_of_their_mean_size": 66.3}}}, {"quantity": "the tetragonal phase's mean static permittivity", "methods_and_checks": ["DFT, for one domain at 0 K, from structures that the learned potential PET-MAD proposed. Each functional has its own relaxations. Against measurements, the static permittivity of stress-free cells in r²SCAN+rVV10 had errors of −31 to +145% (8 values) in HfO2 and its alloys and −11 to +27% (6 values) in ZrO2 and its alloys."], "members": [{"member": "Hf0.5Zr0.5O2", "note": "In r²SCAN and HSE06 the tetragonal cell has distorted with the cell's own period, and only 60% of the Hf and Zr that could have eight bonds keep them. That can halve its permittivity. The other methods are in a less distorted form. The tetragonal phase's ions don't respond linearly to fields of ±1 MV/cm in r²SCAN+rVV10, so its linear values may hold only for much smaller ones.", "r²SCAN+rVV10": 69.9, "r²SCAN": 54.0, "PBEsol": 63.9, "LDA": 43.7, "HSE06": 51.3}, {"member": "HfO2", "note": "In every method the tetragonal cell has distorted with the cell's own period, and only 40 to 70% of the Hf and Zr that could have eight bonds keep them. That can halve its permittivity.", "r²SCAN+rVV10": 41.2, "r²SCAN": 50.8, "PBEsol": 38.2, "LDA": 37.8, "HSE06": 34.4}, {"member": "ZrO2", "r²SCAN+rVV10": 50.1, "r²SCAN": 62.4, "PBEsol": 52.8, "LDA": 40.0, "HSE06": 58.0}], "agreement": {"margin": 0.4, "all methods": {"on_each_member's_sign": {"agree": 3, "disagree": 0}, "on_each_pair's_order": {"agree": 2, "disagree": 1}}, "r²SCAN against r²SCAN+rVV10": {"on_each_member's_sign": {"agree": 3, "disagree": 0}, "on_each_pair's_order": {"agree": 2, "disagree": 1}, "mean_difference": 2.0, "mean_absolute_difference_as_percent_of_the_mean_size": 23.4, "mean_absolute_difference_in_changes_between_members_as_percent_of_their_mean_size": 98.3}, "PBEsol against r²SCAN+rVV10": {"on_each_member's_sign": {"agree": 3, "disagree": 0}, "on_each_pair's_order": {"agree": 3, "disagree": 0}, "mean_difference": -2.1, "mean_absolute_difference_as_percent_of_the_mean_size": 7.3, "mean_absolute_difference_in_changes_between_members_as_percent_of_their_mean_size": 30.3}, "LDA against r²SCAN+rVV10": {"on_each_member's_sign": {"agree": 3, "disagree": 0}, "on_each_pair's_order": {"agree": 3, "disagree": 0}, "mean_difference": -13.2, "mean_absolute_difference_as_percent_of_the_mean_size": 24.6, "mean_absolute_difference_in_changes_between_members_as_percent_of_their_mean_size": 79.4}, "HSE06 against r²SCAN+rVV10": {"on_each_member's_sign": {"agree": 3, "disagree": 0}, "on_each_pair's_order": {"agree": 2, "disagree": 1}, "mean_difference": -5.83, "mean_absolute_difference_as_percent_of_the_mean_size": 20.7, "mean_absolute_difference_in_changes_between_members_as_percent_of_their_mean_size": 92.3}}}, {"quantity": "the monoclinic phase's mean static permittivity", "methods_and_checks": ["DFT, for one domain at 0 K, from structures that the learned potential PET-MAD proposed. Each functional has its own relaxations. Against measurements, the static permittivity of stress-free cells in r²SCAN+rVV10 had errors of −31 to +145% (8 values) in HfO2 and its alloys and −11 to +27% (6 values) in ZrO2 and its alloys."], "members": [{"member": "Hf0.5Zr0.5O2", "r²SCAN+rVV10": 19.2, "r²SCAN": 19.6, "PBEsol": 20.0, "LDA": 19.0, "HSE06": 18.8}, {"member": "HfO2", "r²SCAN+rVV10": 18.0, "r²SCAN": 18.4, "PBEsol": 18.9, "LDA": 18.1, "HSE06": 17.7}, {"member": "ZrO2", "r²SCAN+rVV10": 20.5, "r²SCAN": 20.9, "PBEsol": 21.3, "LDA": 20.0, "HSE06": 20.0}], "agreement": {"margin": 0.2, "all methods": {"on_each_member's_sign": {"agree": 3, "disagree": 0}, "on_each_pair's_order": {"agree": 3, "disagree": 0}}, "r²SCAN against r²SCAN+rVV10": {"on_each_member's_sign": {"agree": 3, "disagree": 0}, "on_each_pair's_order": {"agree": 3, "disagree": 0}, "mean_difference": 0.4, "mean_absolute_difference_as_percent_of_the_mean_size": 2.1, "mean_absolute_difference_in_changes_between_members_as_percent_of_their_mean_size": 0.0}, "PBEsol against r²SCAN+rVV10": {"on_each_member's_sign": {"agree": 3, "disagree": 0}, "on_each_pair's_order": {"agree": 3, "disagree": 0}, "mean_difference": 0.833, "mean_absolute_difference_as_percent_of_the_mean_size": 4.3, "mean_absolute_difference_in_changes_between_members_as_percent_of_their_mean_size": 4.0}, "LDA against r²SCAN+rVV10": {"on_each_member's_sign": {"agree": 3, "disagree": 0}, "on_each_pair's_order": {"agree": 3, "disagree": 0}, "mean_difference": -0.2, "mean_absolute_difference_as_percent_of_the_mean_size": 1.4, "mean_absolute_difference_in_changes_between_members_as_percent_of_their_mean_size": 24.0}, "HSE06 against r²SCAN+rVV10": {"on_each_member's_sign": {"agree": 3, "disagree": 0}, "on_each_pair's_order": {"agree": 3, "disagree": 0}, "mean_difference": -0.4, "mean_absolute_difference_as_percent_of_the_mean_size": 2.1, "mean_absolute_difference_in_changes_between_members_as_percent_of_their_mean_size": 8.0}}}]}